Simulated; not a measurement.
{"formula": "Co21Sn2B6", "space_group": "Fm-3m", "property": "magnetocrystalline anisotropy and orbital moments", "method": {"name": "r²SCAN with spin–orbit coupling, by second variation with a local stand-in for r²SCAN's exchange–correlation kernel in the spins' response", "program": "dft", "known_error": "We haven't tested its orbital moments against measurements."}, "notes": ["Orbital moments are means over a site's atoms, within atomic spheres, in second variation, and positive where parallel to the atom's spin.", "The finest k-mesh has 125 points, with 161 empty bands and a smearing of 0.1 eV.", "An element's sites are numbered as they come in the structure.", "The remaining notes are on the crystal's structure and ground state.", "r²SCAN puts the magnetic metals Cr, Fe and Co too low in energy beside many of their compounds, so one that has been made can seem unstable, most of all where that element is among its competing phases. r²SCAN puts grey tin, the reference for Sn, about 0.1 eV per atom too far below white tin, the metal (against the real difference in Mehl et al., arXiv:2010.07168). So a metal's formation energy can be about 0.1 eV too high for each Sn atom, as our fit to measured intermetallics also finds, with a wide scatter. That changes its energy above the hull only where elemental Sn is a competing phase.", "r²SCAN can give a metal moments that are too large, or that the real one lacks, and can choose the wrong order."], "structure": {"cell": {"a": 10.514}, "sites": [["Co", "4a", 0, 0, 0], ["Co", "32f", 0.3856, 0.3856, 0.3856], ["Co", "48h", 0, 0.1704, 0.1704], ["Sn", "8c", 0.25, 0.25, 0.25], ["B", "24e", 0.2738, 0, 0]], "relaxed_in": "r²SCAN", "starting_structure": "a calculated one from the Materials Project"}, "values": {"anisotropy_constant_MJ_per_m3": null, "spin_magnetisation_T": 1.07, "orbital_moments_μB": {"spins along a": {"Co1": 0.095, "Co2": 0.046, "Co3": 0.066}}}, "measured": ["Measured: saturation moment per atom 0.514 μB (tau (Cr23C6 type), per Co atom, extrapolated to 0 K and infinite field)."], "ground_state": {"method": "r²SCAN", "program": "dft", "energy_above_hull_meV_per_atom": 39, "magnetic_order": "ferromagnetic"}, "notes_on_the_results": {"notes": ["Spin–orbit coupling is added to the collinear state by second variation. In r²SCAN the spin moments within atomic spheres are Co1 2.13, Co2 0.95, Co3 1.61, Sn −0.04, B −0.09 μB.", "The crystal and its order are cubic, so to second order in the coupling no direction is favoured. The fourth-order constant that is left isn't calculated. In a metal it is usually some hundredths of a MJ/m³, but can be much more where an atom has a large orbital moment."]}, "run_times": {"this_property": ["r²SCAN single point with force-theorem magnetic anisotropy (29 atoms, 5×5×5 k-mesh, spin-polarised): 58 s on 16 vCPUs (Intel Xeon)."]}}